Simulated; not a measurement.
{"formula": "CsIOF4", "space_group": "Pnma", "property": "electric field gradients and quadrupole couplings", "method": {"name": "r²SCAN", "program": "dft", "known_error": "In our tests on 74 crystals, 83 quadrupole couplings of various elements lay typically 10% from the measured ones, and within 25% four times in five, though small ones can be far off."}, "notes": ["The gradients are for atoms at rest. Vzz is the tensor's principal value of largest size. A coupling is the size of eQVzz/h, for the isotope's tabulated quadrupole moment Q (Stone, IAEA, INDC(NDS)-0833, 2021). A site's number counts its element's sites in the structure's order.", "Spin–orbit coupling is left out, which can move the gradients at and beside I. In our tests it moved some heavy elements' by next to nothing, and Bi's in Bi₂Se₃ by over half.", "The remaining notes are on the crystal's structure and ground state.", "The gap of a halide in r²SCAN is typically 25 to 35% too narrow, by our tests.", "With spin–orbit coupling a gap in r²SCAN is usually too narrow, so it needn't be nearer the real one than the gap without."], "values": {"sites": {"Cs": {"Vzz_1e21_V_per_m2": 2.26, "asymmetry": 0.4, "isotope": "133Cs", "quadrupole_coupling_size_MHz": 0.188, "highest_NQR_line_MHz": 0.04}, "I": {"Vzz_1e21_V_per_m2": -86.7, "asymmetry": 0.01, "Vzz_axis": "towards a neighbouring O", "isotope": "127I", "quadrupole_coupling_size_MHz": 1443, "highest_NQR_line_MHz": 433}, "O": {"Vzz_1e21_V_per_m2": 16.3, "asymmetry": 0.01, "isotope": "17O", "quadrupole_coupling_size_MHz": 10.1, "highest_NQR_line_MHz": 3.03}, "F1": {"Vzz_1e21_V_per_m2": 13.0, "asymmetry": 0.18}, "F2": {"Vzz_1e21_V_per_m2": 14.0, "asymmetry": 0.12}}}, "structure": {"cell": {"a": 6.166, "b": 6.057, "c": 15.399}, "sites": [["Cs", "4c", 0.2147, 0.25, 0.102], ["I", "4c", 0.2278, 0.25, 0.8378], ["O", "4c", 0.4877, 0.25, 0.6012], ["F", "8d", 0.098, 0.0162, 0.7613], ["F", "8d", 0.1529, 0.5207, 0.4159]], "relaxed_in": "r²SCAN", "starting_structure": "a measured one from the Crystallography Open Database"}, "ground_state": {"method": "r²SCAN", "program": "dft", "energy_above_hull_meV_per_atom": 0, "magnetic_order": "none"}, "notes_on_the_results": {"notes": ["Among the atoms of I, Vzz lies along 2 different directions.", "By Löwdin's projections, I's p orbital along the axis of Vzz holds 1.05 electrons, and the two across it 0.76 each on average. These counts move charge from anions to cations, so they compare only between sites with like neighbours, and to about 0.03 electron. In our tests such counts followed large changes of a gradient, but not always those of about 10%."]}, "run_times": {"this_property": ["r²SCAN single point with electric field gradients (28 atoms, 72 k-points): 17 s on 16 vCPUs (AMD EPYC).", "r²SCAN single point (28 atoms, 72 k-points): 23 s on 16 vCPUs (AMD EPYC).", "Together these used 11 vCPU-minutes."]}}